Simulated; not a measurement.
{"formula": "ScHfCu10", "space_group": "Pmmm", "property": "plasma frequency and Fermi velocity", "method": {"name": "r²SCAN", "program": "The DFT code and BoltzTraP2 26.3.1", "known_error": "In our tests on 28 metals, its plasma frequencies missed the measured ones by 13% in the median and were mostly too high, most of all in the magnets Fe and FeSn, at 1.7 and 2.6 times the measured."}, "notes": ["BoltzTraP2 interpolated the bands from 1440 irreducible k-points. The sums over the Fermi surface are at 300 K, without spin–orbit coupling. The plasma frequency is Drude's, unscreened. All electrons are taken to have one mean free path λ, which isn't calculated. Correlations that make electrons heavier are left out."], "values": {"plasma_frequency_eV": 4.89, "rms_fermi_velocity_1e5_m_per_s": 4.27, "resistivity_times_mean_free_path_1e-16_ohm_m2": 9.67, "lowest_plasma_frequency_eV": 4.07, "highest_plasma_frequency_eV": 6.07, "resistivity_times_mean_free_path_along_best_axis_1e-16_ohm_m2": 6.7, "resistivity_times_mean_free_path_along_worst_axis_1e-16_ohm_m2": 12.5}, "structure": {"cell": {"a": 4.057, "b": 4.808, "c": 8.342}, "sites": [["Sc", "1a", 0, 0, 0], ["Hf", "1g", 0, 0.5, 0.5], ["Cu", "1d", 0.5, 0, 0.5], ["Cu", "1f", 0.5, 0.5, 0], ["Cu", "2q", 0, 0, 0.3338], ["Cu", "2r", 0, 0.5, 0.1671], ["Cu", "4v", 0.5, 0.2526, 0.2534]], "relaxed_in": "r²SCAN", "starting_structure": "a calculated one from the Alexandria database"}, "ground_state": {"method": "r²SCAN", "program": "dft", "energy_above_hull_meV_per_atom": 68, "magnetic_order": "none"}, "notes_on_the_results": {"notes": ["The plasma frequency is 6.07 eV along a, 4.27 along c and 4.07 along b, with a root mean square of 4.89.", "The resistivity times λ is 6.70 × 10⁻¹⁶ Ω m² along a, 12.4 along c and 12.5 along b, with a harmonic mean of 9.67."]}, "run_times": {"this_property": ["r²SCAN single point with band energies, 9 runs (12 atoms, 280 k-points): from 34 s (bands at 230 k-points) to 64 s (bands at 480 k-points) on 16 vCPUs, summing to 6.5 min.", "BoltzTraP2, band interpolation and Boltzmann transport, 4 runs (12 atoms, 9 bands): from 5 s (92 irreducible k-points) to 23 s (1,440 irreducible k-points) on 4 vCPUs (AMD EPYC), summing to 45 s.", "Together these used 1.8 vCPU-hours."]}}